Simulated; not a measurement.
{"formula": "Sc3Ir6Si5", "space_group": "Pmmn", "property": "plasma frequency and Fermi velocity", "method": {"name": "r²SCAN", "program": "The DFT code and BoltzTraP2 26.3.1", "known_error": "In our tests on 28 metals, its plasma frequencies missed the measured ones by 13% in the median and were mostly too high, most of all in the magnets Fe and FeSn, at 1.7 and 2.6 times the measured."}, "notes": ["BoltzTraP2 interpolated the bands from 600 irreducible k-points. The sums over the Fermi surface are at 300 K, without spin–orbit coupling. The plasma frequency is Drude's, unscreened. All electrons are taken to have one mean free path λ, which isn't calculated. Correlations that make electrons heavier are left out."], "structure": {"origin_choice": 2, "cell": {"a": 3.986, "b": 12.156, "c": 8.717}, "sites": [["Sc", "2a", 0.25, 0.25, 0.2435], ["Sc", "4e", 0.25, 0.5523, 0.2569], ["Ir", "2b", 0.25, 0.75, 0.1174], ["Ir", "2b", 0.25, 0.75, 0.4701], ["Ir", "4e", 0.25, 0.0865, 0.5118], ["Ir", "4e", 0.25, 0.5647, 0.9078], ["Si", "2a", 0.25, 0.25, 0.6909], ["Si", "4e", 0.25, 0.1292, 0.9623], ["Si", "4e", 0.25, 0.5944, 0.6407]], "relaxed_in": "r²SCAN", "starting_structure": "a calculated one from the Alexandria database"}, "values": {"plasma_frequency_eV": 2.14, "rms_fermi_velocity_1e5_m_per_s": 2.67, "resistivity_times_mean_free_path_1e-16_ohm_m2": 31.5, "lowest_plasma_frequency_eV": 1.61, "highest_plasma_frequency_eV": 2.89, "resistivity_times_mean_free_path_along_best_axis_1e-16_ohm_m2": 19.0, "resistivity_times_mean_free_path_along_worst_axis_1e-16_ohm_m2": 49.8}, "ground_state": {"method": "r²SCAN", "program": "dft", "energy_above_hull_meV_per_atom": 35, "magnetic_order": "none"}, "notes_on_the_results": {"notes": ["The plasma frequency is 2.89 eV along a, 1.67 along b and 1.61 along c, with a root mean square of 2.14. On their own k-mesh, these sums have 0.37 states per eV and atom at the Fermi level.", "The resistivity times λ is 19.0 × 10⁻¹⁶ Ω m² along a, 44.3 along b and 49.8 along c, with a harmonic mean of 31.5."]}, "run_times": {"this_property": ["r²SCAN single point with band energies, 7 runs (28 atoms, 120 k-points): from 29 s (bands at 46 k-points) to 3.6 min (bands at 320 k-points) on 16 vCPUs (Intel Xeon), summing to 13 min.", "BoltzTraP2, band interpolation and Boltzmann transport, 4 runs (28 atoms, 9 bands): from 3 s (99 irreducible k-points) to 6 s (600 irreducible k-points) on 4 vCPUs (Intel Xeon), summing to 17 s.", "Together these used 3.5 vCPU-hours."]}}